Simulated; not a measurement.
{"formula": "BaSr2As2", "space_group": "P-3m1", "property": "Seebeck coefficient against doping and temperature", "of": {"carriers": "holes"}, "method": {"name": "Boltzmann equation at a constant relaxation time, on r²SCAN's bands with spin–orbit coupling and without rVV10", "program": "The DFT code and BoltzTraP2 26.3.1", "known_error": "In our only tests with gaps over 1 eV in r²SCAN, on three oxides and TiCoSb, whose gaps reach 2.2 eV, it fell short of all 14 measured coefficients, typically by a third."}, "notes": ["BoltzTraP2 interpolated the bands from 176 k-points that symmetry leaves distinct, and misses further points near the edges by about 3 meV.", "Each mass is that of one parabolic band with as many holes and the same conductivity or Seebeck coefficient.", "The values without an axis are for grains of all orientations side by side.", "While one sign of carrier conducts, the coefficient depends on how the relaxation time changes with energy, and not on its length. The second set of values has scattering in proportion to the density of states, which in doped crystals missed measurements by more, nearly always falling short, and sometimes had the wrong sign.", "Doping only moves the Fermi level in the static crystal's bands, which is crude at 10²¹ per cm³. Phonon drag and polarons are left out, and whether the crystal can be so doped or so heated isn't calculated.", "The remaining notes are on the crystal's structure and ground state.", "The gap in r²SCAN+rVV10 is typically 20 to 30% too narrow, by our tests."], "caution": "Some of these results are doubtful; see the notes after them.", "values": {"net_doping_per_cm3": [1e+18, 1e+19, 1e+20, 1e+21], "seebeck_coefficient_microvolt_per_K": {"300 K": [735, 536, 339, 146], "600 K": [787, 588, 390, 190], "900 K": [814, 618, 419, 220]}, "seebeck_coefficient_with_scattering_by_density_of_states_microvolt_per_K": {"300 K": [698, 500, 304, 122], "600 K": [766, 567, 369, 172], "900 K": [788, 601, 403, 204]}, "seebeck_coefficient_by_axis_microvolt_per_K": {"a": {"300 K": [749, 550, 352, 157], "600 K": [796, 597, 399, 198], "900 K": [821, 624, 425, 226]}, "c": {"300 K": [713, 514, 317, 124], "600 K": [768, 569, 371, 172], "900 K": [799, 603, 405, 206]}}, "conductivity_over_relaxation_time_1e18_per_ohm_m_s": {"300 K": [0.015, 0.15, 1.4, 13], "600 K": [0.01, 0.1, 1.0, 9.1], "900 K": [0.0073, 0.073, 0.73, 6.7]}, "conductivity_over_relaxation_time_by_axis_1e18_per_ohm_m_s": {"a": {"300 K": [0.013, 0.13, 1.3, 13], "600 K": [0.01, 0.1, 1.0, 9.5], "900 K": [0.0077, 0.077, 0.77, 7.2]}, "c": {"300 K": [0.017, 0.17, 1.6, 13], "600 K": [0.0097, 0.097, 0.96, 8.3], "900 K": [0.0065, 0.065, 0.64, 5.8]}}, "undoped_seebeck_coefficient_microvolt_per_K": {"900 K": -606}, "undoped_seebeck_coefficient_with_scattering_by_density_of_states_microvolt_per_K": {"900 K": -928}, "undoped_seebeck_coefficient_by_axis_microvolt_per_K": {"a": {"900 K": -510}, "c": {"900 K": -744}}, "undoped_conductivity_over_relaxation_time_1e18_per_ohm_m_s": {"900 K": 0.00052}, "undoped_conductivity_over_relaxation_time_by_axis_1e18_per_ohm_m_s": {"a": {"900 K": 0.00046}, "c": {"900 K": 0.00064}}, "undoped_carriers_of_each_sign_per_cm3": {"900 K": 1.5e+16}, "fermi_level_below_the_valence_band_top_eV": {"300 K": [-0.17, -0.11, -0.05, 0.03], "600 K": [-0.38, -0.27, -0.15, -0.02], "900 K": [-0.62, -0.44, -0.26, -0.07]}, "conductivity_mass_in_electron_masses": {"300 K": [1.9, 1.9, 2.0, 2.2], "600 K": [2.8, 2.8, 2.8, 3.1], "900 K": [3.8, 3.9, 3.9, 4.2]}, "seebeck_mass_in_electron_masses": {"300 K": [6.5, 6.5, 6.4, 5.9], "600 K": [4.8, 4.8, 4.8, 4.4], "900 K": [4.1, 4.1, 4.0, 3.8]}, "highest_power_factor_over_relaxation_time_1e10_W_per_m_K2_s": {"300 K": 29, "600 K": 33, "900 K": 33}, "doping_at_that_power_factor_per_cm3": {"300 K": 7e+20, "600 K": 1e+21, "900 K": 1e+21}, "seebeck_coefficient_at_that_power_factor_microvolt_per_K": {"300 K": 180, "600 K": 194, "900 K": 220}, "gap_of_these_bands_eV": 1.73}, "structure": {"cell": {"a": 5.116, "c": 7.905}, "sites": [["Ba", "1a", 0, 0, 0], ["Sr", "2d", "1/3", "2/3", 0.3496], ["As", "2d", "1/3", "2/3", 0.7591]], "relaxed_in": "r²SCAN+rVV10", "starting_structure": "a calculated one from the Alexandria database"}, "ground_state": {"method": "r²SCAN+rVV10", "program": "dft", "energy_above_hull_meV_per_atom": 2, "magnetic_order": "none"}, "notes_on_the_results": {"notes": ["The bands have a gap of 1.73 eV, against a gap of 1.74 eV without spin–orbit coupling.", "Within 0.3 eV of their top, the valence bands have maxima at Γ (one valley), at a point near k = (0.17, 0.15, 0.5) (6 valleys), at M (3 valleys, 0.07 eV lower), at A (one valley, 0.13 eV lower) and further off at other points. Here k is in the reciprocal axes of the conventional cell. Valleys with a barrier of under 15 meV between them count as one.", "At 900 K and light doping, the undoped crystal's own electrons and holes shrink the second set's values, which then hang on the gap.", "The undoped values hang on the gap, and the coefficient above all on the assumption that electrons and holes have the same relaxation time. At 900 K they hold only for a perfect crystal, since a real one's defects can outnumber so few carriers. At 900 K the coefficient can be tens of μV/K off, since the sums count no state over 18 kT from the Fermi level. At 300 and 600 K the gap is too wide for the sums to give them.", "The highest power factor is sought among the dopings of 10¹⁷ to 10²¹ per cm³ that give the coefficient the carriers' own sign, and leave the Fermi level within 0.5 eV of the gap. At 900 K it is still rising at one of those limits."]}, "run_times": {"this_property": ["r²SCAN single point, 2 runs (5 atoms): 7 s (75 k-points) and 9 s (288 k-points) on 4 vCPUs (AMD EPYC).", "r²SCAN single point with band energies, 4 runs (5 atoms, 75 k-points): from 8 s (bands at 21 k-points) to 12 s (bands at 61 k-points) on 4 vCPUs (AMD EPYC), summing to 38 s.", "r²SCAN+SOC single point with band energies, 2 runs (5 atoms, 75 k-points): 10 s (bands at 38 k-points) and 12 s (bands at 160 k-points) on 16 vCPUs (AMD EPYC).", "r²SCAN+SOC single point with band energies (5 atoms, 75 k-points, bands at 18 k-points): 11 s on 4 vCPUs (AMD EPYC).", "BoltzTraP2, band interpolation and Boltzmann transport (5 atoms, 9 bands, 176 irreducible k-points): 4 s on 4 vCPUs (AMD EPYC).", "BoltzTraP2, band interpolation and search for valleys (5 atoms, 9 bands, 176 irreducible k-points): 2 s on 4 vCPUs (AMD EPYC).", "Together these used 11 vCPU-minutes."]}}